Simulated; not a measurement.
{"formula": "CaHf5N6", "space_group": "C2/m", "property": "Bader charges", "method": {"name": "r²SCAN, with Bader's analysis of the density", "program": "our DFT code", "known_error": "In our tests on over 100 crystals, our DFT code's and VASP's mean charges of an element differed by 0.01 e in the median, and by about 0.3 e at most, in perchlorates, where our DFT code's match a calculation with all the electrons."}, "notes": ["A Bader charge is not an oxidation state: in a salt it's usually smaller, and in an alloy it also counts how the atoms share the space.", "Our own script averages the atoms' charges, and gives any maximum of the density on a bond between two like atoms of a non-metal or metalloid to those atoms.", "Electrons between the atoms, as in an electride, count as an atom's unless the density has a maximum there.", "The values leave out spin–orbit coupling."], "values": {"mean_charges_e": {"Ca": 1.33, "Hf": 2.11, "N": -1.98}, "mean_basin_volumes_Å3": {"Ca": 10.1, "Hf": 11.2, "N": 12.7}}, "structure": {"cell": {"a": 5.588, "b": 9.673, "c": 5.596, "beta": 109.45}, "sites": [["Ca", "2a", 0, 0, 0], ["Hf", "2d", 0, 0.5, 0.5], ["Hf", "4g", 0, 0.3345, 0], ["Hf", "4h", 0, 0.1632, 0.5], ["N", "4i", 0.2593, 0, 0.7465], ["N", "8j", 0.2413, 0.3282, 0.7403]], "relaxed_in": "r²SCAN", "starting_structure": "a calculated one from the Alexandria database"}, "ground_state": {"method": "r²SCAN", "program": "our DFT code", "energy_above_hull_meV_per_atom": 28, "magnetic_order": "none"}, "run_times": {"this_property": ["Our DFT code, r²SCAN single point with Bader charges (12 atoms, 600 k-points): 18 s on 16 vCPUs (AMD EPYC)."]}}